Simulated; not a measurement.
{"formula": "C10H22MgO2", "space_group": "C2/c", "property": "band gap", "method": {"name": "HSE06, without phonons or spin–orbit coupling, but for the values that name the coupling", "program": "dft"}, "notes": ["HSE06's band edges were sought on its k-mesh, at points where the ground state's bands lie at or near their edges, and where its own levels pointed to a narrower gap. So a place that symmetry doesn't fix is usually taken from those bands, and is only rough.", "Coordinates of k are in the reciprocal axes of the conventional cell."], "structure": {"cell": {"a": 13.954, "b": 7.131, "c": 12.205, "beta": 110.36}, "sites": [["Mg", "4e", 0, 0.2077, 0.25], ["H", "8f", 0.068, 0.2132, 0.5961], ["H", "8f", 0.0652, 0.392, 0.8344], ["H", "8f", 0.084, 0.529, 0.6254], ["H", "8f", 0.1127, 0.1512, 0.9886], ["H", "8f", 0.1329, 0.4852, 0.4633], ["H", "8f", 0.1491, 0.0272, 0.6732], ["H", "8f", 0.1567, 0.0781, 0.4704], ["H", "8f", 0.1873, 0.3164, 0.15], ["H", "8f", 0.2125, 0.279, 0.3544], ["H", "8f", 0.1986, 0.3726, 0.8939], ["H", "8f", 0.2084, 0.5478, 0.2038], ["C", "8f", 0.082, 0.0619, 0.5976], ["C", "8f", 0.0959, -0.0011, 0.4861], ["C", "8f", 0.1349, 0.4737, 0.8776], ["C", "8f", 0.1433, 0.3577, 0.304], ["C", "8f", 0.1566, 0.4259, 0.1913], ["O", "8f", 0.0038, 0.0338, 0.3877]], "relaxed_in": "r²SCAN+rVV10", "starting_structure": "a measured one from the Crystallography Open Database"}, "values": {"band_gap_eV": 4.57, "gap_type": "direct", "valence_top_at": "near k = (1, 0.27, 0)", "conduction_bottom_at": "near k = (1, 0.27, 0)", "least_direct_gap_eV": 4.57, "band_gap_with_spin_orbit_eV": 4.57}, "ground_state": {"method": "r²SCAN+rVV10", "program": "dft", "energy_above_hull_meV_per_atom": 246, "band_gap_eV": 3.6, "magnetic_order": "none"}, "notes_on_the_results": {"notes": ["Spin–orbit coupling doesn't change the gap in r²SCAN on this structure, and so is taken not to change HSE06's.", "The remaining notes are on the crystal's structure and ground state.", "Its volume ends 6% smaller than in the measured structure from which it began. The calculation leaves out thermal and zero-point expansion."], "on_the_method": {"known_error": "In our tests on crystals other than halides to which it gave 4 to 6 eV, HSE06 missed 14 measured band gaps by 0.4 eV on average, nearly always too narrow, and 28 edges of absorption by as much, either way."}}, "run_times": {"this_property": ["HSE06 single point with band energies (70 atoms, 15 k-points, bands at 7 k-points): 50 s on 16 vCPUs (AMD EPYC).", "r²SCAN single point, 2 runs (70 atoms): 8 s (24 k-points) and 13 s (72 k-points) on 16 vCPUs (AMD EPYC).", "r²SCAN single point with band energies, 3 runs (70 atoms, 24 k-points): from 11 s (bands at 15 k-points) to 21 s (bands at 61 k-points) on 16 vCPUs (AMD EPYC), summing to 49 s.", "r²SCAN+SOC single point with band energies (70 atoms, 24 k-points, with a search for the band edges over many further k-points): 26 s on 16 vCPUs (AMD EPYC).", "Together these used 39 vCPU-minutes.", "Of these, the runs added for a study of the band edges with spin–orbit coupling (methods run: r²SCAN, r²SCAN+SOC) used 26 vCPU-minutes.", "A calculation may also rest on runs that weren't added for it."]}}